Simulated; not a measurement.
{"formula": "LiCuThS3", "space_group": "Cmcm", "property": "refractive index and optical absorption", "method": {"name": "r²SCAN by independent particles, moved to HSE06's gap, without excitons, local fields, phonons or spin–orbit coupling", "program": "dft", "known_error": "In our tests on 54 crystals with direct gaps over 1.2 eV, it missed the refractive index measured below the gap by 3% on average, while Abbe numbers were about a quarter too high, and absorption near the edge was often only half the measured."}, "notes": ["The onsets share the error of HSE06's gap. In our tests on 80 compounds of Cu or Ag, HSE06 missed the measured gap by 0.35 eV on average, and was usually too narrow.", "Coordinates of k are in the reciprocal axes of the conventional cell.", "The remaining notes are on the crystal's structure and ground state.", "r²SCAN puts Cu's and Ag's filled d levels too high, so such a compound's gap is typically 0.6 to 1.1 eV too narrow, and can close."], "values": {"refractive_index_at_long_wavelengths": 2.48, "electronic_permittivity": 6.14, "refractive_index_at_589_nm": 2.64, "refractive_index_at_589_nm_by_polarisation": {"along a": 2.71, "along b": 2.5, "along c": 2.71}, "birefringence_at_long_wavelengths": 0.185, "birefringence_at_589_nm": 0.207, "abbe_number": 11, "onset_of_direct_absorption_at_1_per_μm_eV": 2.99, "onset_above_band_gap_eV": 0.39, "onset_of_direct_absorption_at_10_per_μm_eV": 3.58, "direct_absorption_at_589_nm_per_μm": 0, "efficiency_of_an_ideal_solar_cell_0.5_μm_thick_by_direct_absorption_percent": 4.1}, "structure": {"cell": {"a": 3.968, "b": 12.157, "c": 10.624}, "sites": [["Li", "4c", 0, 0.2475, 0.25], ["Cu", "4c", 0, 0.5227, 0.25], ["Th", "4a", 0, 0, 0], ["S", "4c", 0, 0.9132, 0.25], ["S", "8f", 0, 0.3587, 0.5826]], "relaxed_in": "r²SCAN", "starting_structure": "a calculated one from the Open Quantum Materials Database"}, "ground_state": {"method": "r²SCAN", "program": "dft", "energy_above_hull_meV_per_atom": 70, "magnetic_order": "none"}, "notes_on_the_results": {"notes": ["Every transition is moved up by 0.66 eV, which makes the least direct gap 2.76 eV, as in HSE06. The band gap in HSE06 is 2.60 eV, and without phonons nothing is absorbed between the two.", "The transition across r²SCAN's least direct gap, at the zone-boundary point k = (0, 1, 0), is forbidden or nearly so: its Kane energy 2|p|²/m is under 0.01 eV. The first transition at that point whose mean Kane energy is 1 eV or more lies 0.70 eV higher.", "Some polarisation reaches 1 per μm at 2.97 eV, and at 3.17 eV all of them do, a spread of 0.20 eV. By axis, it is first reached at 3.17 eV along a, 2.97 eV along b and 3.05 eV along c.", "Up to 10 eV, the mean ε₂, smoothed by 0.1 eV, has peaks of 8.8 at 4.3 eV, 7.1 at 6.9 eV and 7.4 at 8.4 eV.", "Sunlight (AM1.5G) offers 5.1 mA/cm² above the band gap of 2.60 eV, of which a film 500 nm thick on a mirror, with no reflection at its front, absorbs 2.0 by direct transitions. With only the radiative loss of a perfect absorber with that gap, a film's efficiency would be 4.1%."]}, "run_times": {"this_property": ["HSE06 single point (12 atoms, 48 k-points): 19 s on 16 vCPUs (Intel Xeon).", "r²SCAN single point with independent-particle optics (12 atoms, 80 k-points, 40-point k-mesh for the optics, 125 bands, k·p interpolation between the k-points): 88 s on 4 vCPUs (Intel Xeon).", "r²SCAN single point with independent-particle optics (12 atoms, 80 k-points, 1 k-point for the optics, 45 empty bands): 28 s on 4 vCPUs (Intel Xeon).", "Together these used 13 vCPU-minutes."]}}